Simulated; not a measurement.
{"formula": "MnAuCl4", "space_group": "C2/c", "property": "band gap", "method": {"name": "HSE06, without phonons or spin–orbit coupling, but for the values that name the coupling", "program": "dft", "known_error": "In our tests on 44 magnetic insulators of 3d metals, HSE06 missed the measured gap, mostly an edge of absorption, by 0.7 eV on average, and was usually too wide."}, "notes": ["Whether the gap is direct is judged in the zone of the magnetic cell, which is twice as large as the crystal's primitive cell and folds its bands.", "HSE06 can hold up moments and open a false gap in a compound that is really a metal, as many with one d electron or a mixed valence are.", "That is with the moments along c, and is only an estimate, since a magnet's band edges may be other states in the two methods.", "The remaining notes are on the crystal's structure and ground state.", "r²SCAN+U+rVV10 can choose the wrong magnetic order, or give one to a crystal that really has none."], "values": {"band_gap_eV": 0.95, "gap_type": "direct", "least_direct_gap_eV": 0.95, "band_gap_with_spin_orbit_eV": 0.89, "sizes_of_the_largest_moments_within_atomic_spheres_μB": {"Mn": 3.79}}, "structure": {"cell": {"a": 6.762, "b": 16.882, "c": 5.955, "beta": 95.54}, "sites": [["Mn", "4e", 0, 0.0544, 0.25], ["Au", "4e", 0, 0.6587, 0.25], ["Cl", "8f", 0.2083, 0.0485, 0.5761], ["Cl", "8f", 0.1864, 0.16, 0.0795]], "relaxed_in": "r²SCAN+U+rVV10 (U = 1.7 eV on Mn)", "starting_structure": "a calculated one from the Alexandria database"}, "ground_state": {"method": "r²SCAN+U+rVV10", "program": "dft", "energy_above_hull_meV_per_atom": 155, "band_gap_eV": 0.18, "band_gap_with_spin_orbit_eV": 0.13, "magnetic_order": "antiferromagnetic"}, "notes_on_the_results": {"notes": ["The gap with spin–orbit coupling is HSE06's, less the 0.06 eV that the coupling takes from the gap in r²SCAN+U+rVV10 on this structure.", "The coupling changes the ground state's gap by at most a third, and on average narrows its direct gaps by under a third of the least one, so the bands are taken not to be inverted by it."]}, "run_times": {"this_property": ["HSE06 single point with band energies, 3 runs (24 atoms, 12 k-points, spin-polarised): from 84 s (bands at 5 k-points) to 1.7 min (bands at 10 k-points) on 32 vCPUs (Intel Xeon), summing to 4.6 min.", "PBEsol+U single point, 2 runs (24 atoms, 6 k-points, spin-polarised): 17 to 22 s each on 4 vCPUs (Intel Xeon).", "PBEsol+U search for the lowest filling of the orbitals (24 atoms, 6 k-points, spin-polarised, light settings): 27 s on 4 vCPUs (Intel Xeon).", "Together these used 2.5 vCPU-hours."]}}